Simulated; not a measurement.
{"formula": "C14H14Cl2N4Zn", "space_group": "P2_1", "property": "point defect", "of": {"defect": "C vacancy", "site": ["C", "2a", 0.4993, 0.7681, 0.3993]}, "method": {"name": "r²SCAN+rVV10 supercell at one k-point, searched from several starting structures in PBEsol, corrected for its size, and set against HSE06's band edges", "program": "VASP 6.6.1, with our DFT code for the band edges and the permittivity, and pydefect 0.10.1 for the correction"}, "notes": ["Only the nearest neighbours are listed, so longer bonds may be left out.", "The remaining notes are on the crystal's structure and ground state.", "The gap in r²SCAN+rVV10 is typically 20 to 30% too narrow, by our tests."], "caution": "Some of these results are doubtful; see the notes after them.", "structure": {"cell": {"a": 7.494, "b": 10.89, "c": 8.915, "beta": 96.53}, "sites": [["Zn", "2a", 0.1918, -0.0004, 0.2996], ["C", "2a", 0.0547, 0.279, 0.7532], ["C", "2a", 0.1445, 0.4775, 0.231], ["C", "2a", 0.1459, 0.5524, 0.9638], ["C", "2a", 0.1966, 0.489, 0.3849], ["C", "2a", 0.1981, 0.2351, 0.8521], ["C", "2a", 0.2101, 0.5586, 0.1296], ["C", "2a", 0.2469, 0.3323, 0.9476], ["C", "2a", 0.2565, 0.9563, 0.6284], ["C", "2a", 0.3122, 0.5824, 0.439], ["C", "2a", 0.3273, 0.6519, 0.1844], ["C", "2a", 0.3567, 0.8917, 0.7437], ["C", "2a", 0.3773, 0.6649, 0.3389], ["C", "2a", 0.4642, 0.814, 0.6701], ["C", "2a", 0.4993, 0.7681, 0.3993], ["N", "2a", 0.0173, 0.3952, 0.7871], ["N", "2a", 0.1361, 0.4266, 0.9069], ["N", "2a", 0.2977, 0.9198, 0.4933], ["N", "2a", 0.4265, 0.8333, 0.521], ["H", "2a", 0.0234, 0.7336, 0.3399], ["H", "2a", 0.0103, 0.5907, 0.9422], ["H", "2a", 0.0536, 0.404, 0.1908], ["H", "2a", 0.1459, 0.4246, 0.4624], ["H", "2a", 0.1576, 0.0275, 0.6334], ["H", "2a", 0.2329, 0.6058, 0.898], ["H", "2a", 0.2588, 0.1453, 0.8568], ["H", "2a", 0.3498, 0.5916, 0.5597], ["H", "2a", 0.353, 0.9025, 0.8636], ["H", "2a", 0.3508, 0.3415, 0.0406], ["H", "2a", 0.3772, 0.7167, 0.1064], ["H", "2a", 0.3694, 0.2335, 0.5529], ["H", "2a", 0.4352, 0.2473, 0.2887], ["H", "2a", 0.4805, 0.3343, 0.689], ["Cl", "2a", 0.0778, 0.1775, 0.3696], ["Cl", "2a", 0.3943, 0.0206, 0.1349]], "relaxed_in": "r²SCAN+rVV10", "starting_structure": "a measured one from the Crystallography Open Database"}, "values": {"stable_charges": null, "transition_levels": null, "formation_energy_with_fermi_level_at_valence_band_top_eV": null, "formation_energy_with_fermi_level_in_mid_gap_eV": null}, "ground_state": {"method": "r²SCAN+rVV10", "program": "our DFT code", "energy_above_hull_meV_per_atom": 222, "magnetic_order": "none"}, "notes_on_the_results": {"notes": ["Charges from +2 to −2 were calculated, in a supercell of 140 atoms whose images lie 11.0 Å apart. There, at one mean-value k-point, away from Γ, VASP relaxed 18 defect structures with PBEsol, and then, with r²SCAN+rVV10, the best at each charge that the defect held. A relaxation stops, often at its first step in the second functional, once it is predicted to gain under 4 meV more in the first or 8 meV in the second, and that gain is counted. One that runs out of steps may have up to 50 meV left. The size correction (after Kumagai and Oba) uses a static permittivity of 3.5 to 4.1 by axis. Of two sites it is on the one that is lowest at a charge of 0, by 0.30 eV in PBEsol. Its other charges were started only there, and on another site its levels may differ. Of the 14 sites that C has, only three were calculated.", "The band edges are HSE06's, by our DFT code, 5.3 eV apart. Aligned by the mean electrostatic potential, HSE06's valence-band top lies 0.41 eV below r²SCAN+rVV10's, and its conduction-band bottom 0.42 eV above r²SCAN+rVV10's, whose gap is 4.45 eV with the supercell's settings. Unless it is said below, a deep level stays put while those edges move, so its depth changes by that edge's shift.", "The defect's levels aren't settled, since at a charge of +2, −1 and −2 a run didn't finish or didn't settle.", "The study goes on without counting those runs of the defect, so none of the numbers below is settled. That leaves no calculated state at a charge of −1, though one there may be stable. It may lie far lower, so any formation energy below may be far too high, and any charge beyond those that were calculated is a guess. The states that are counted give no level in the gap.", "At a charge of 0, one H atom nearby moves 1.4 Å, into the empty site, and then has 1 N at 1.02 Å, while one other H atom moves 1.1 Å, and 4 atoms have between them formed 1 H–N bond of 1.02 Å and 1 C–H bond of 1.09 Å.", "Formation energy, not settled: 0.05 eV with the Fermi level in mid-gap (0.05 eV at the valence-band top and 0.05 eV at the conduction-band bottom), with a chemical potential, counted from the element at 0 K, of 0.00 eV for C, in equilibrium with elemental C, solid CH₄ from the Materials Project, solid NH₄Cl from the Materials Project, solid Zn₂(NH₃)₂(NH₂)₃Cl from OQMD and solid Zn(NH₃)₂Cl₂ (structure by analogy). By these energies the crystal can't form from Cl₂, H₂ and N₂ at 1000 K and 1 bar (−1.20 eV for Cl, −0.71 eV for H and −1.03 eV for N), so, of the growths that its competing phases allow, the one that needs the least of those gases is taken, whether or not it is the best. These energies put the crystal 222 meV per atom above its competing phases of other formulas, so it is taken as level with them, which narrows the chemical potentials' range or fixes them.", "At a charge of +2, 0, −1 and −2 at least one starting structure didn't settle, or rearranged the whole cell, and is left out. It didn't settle on every site, so a lower one may have been missed."], "on_the_method": {"known_error": "This sort of defect wasn't checked systematically, but donors' levels deeper than 0.1 eV were 0.4 eV from measured ones on average, and anion vacancies' 0.6 eV; formation energies were 0.5 eV off for Schottky and Frenkel pairs, nearly all in halides, and a like calculation of neutral oxygen vacancies was 0.8 eV off."}}, "run_times": {"this_property": ["Our DFT code, r²SCAN single point, 2 runs (70 atoms): 16 s (16 k-points) and 32 s (60 k-points) on 16 vCPUs (AMD EPYC).", "Our DFT code, r²SCAN single point with band energies, 3 runs (70 atoms, 16 k-points): from 22 s (bands at 17 k-points) to 91 s (bands at 68 k-points) on 16 vCPUs (AMD EPYC), summing to 2.5 min.", "Our DFT code, HSE06 single point with band energies (70 atoms, 8 k-points, bands at 2 k-points): 3.0 min on 32 vCPUs (Intel Xeon).", "Our DFT code, r²SCAN single point with band energies (70 atoms, 36 k-points, bands at 4 k-points): 28 s on 16 vCPUs (Intel Xeon).", "Our DFT code, r²SCAN DFPT Γ-point phonons, permittivity and Born charges with their ground state (70 atoms, 16 k-points, further k-points of its own for the field's response): 6.4 min on 16 vCPUs (Intel Xeon).", "pydefect, finite-size charge corrections, 16 runs: 2 to 3 s each on 4 vCPUs, summing to 40 s.", "Its runs, timed or not, include those on the perfect crystal, and any on an element, but not those behind its hull of competing phases."]}}